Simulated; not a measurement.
{"formula": "CePt3B", "space_group": "P4mm", "property": "magnetic moments under pressure", "method": {"name": "r²SCAN, from cells of slightly less and more volume with the shape and atoms relaxed, at 0 K", "program": "dft", "known_error": "In our tests of r²SCAN on three strongly magnetic metals, the net moment's fall with pressure was within 12% of the measured one in two of them, but three times too small in YFe₂, and in 29 crystals whose d ln m/d ln V was 1 or more, another meta-GGA found no magnetic order in half, and typically differed by a factor of two in the rest."}, "notes": ["The values leave out spin–orbit coupling.", "The remaining notes are on the crystal's structure and ground state.", "r²SCAN leaves the 4f electron of trivalent Ce at the Fermi level, which can make an insulator a metal. A partly filled 4f shell has several states in r²SCAN, and a calculation can end in one that is up to 0.1 eV per atom above the lowest.", "r²SCAN can give a metal moments that are too large, or that the real one lacks, and can choose the wrong order."], "caution": "The crystal's structure or ground state is in some doubt; see the notes after the results.", "structure": {"cell": {"a": 3.999, "c": 5.135}, "sites": [["Ce", "1a", 0, 0, 0], ["Pt", "1b", 0.5, 0.5, 0.1224], ["Pt", "2c", 0.5, 0, 0.5215], ["B", "1b", 0.5, 0.5, 0.7109]], "relaxed_in": "r²SCAN", "starting_structure": "a calculated one from the Materials Project"}, "values": {"log_moment_slope_with_log_volume": 0.97, "hydrostatic_bulk_modulus_GPa": 177}, "measured": ["Measured: bulk modulus 155 GPa (synchrotron powder XRD in a diamond anvil cell with He)."], "ground_state": {"method": "r²SCAN", "program": "dft", "energy_above_hull_meV_per_atom": 0, "magnetic_order": "ferromagnetic", "kind_of_order_is_decided_in_this_method": false}, "notes_on_the_results": {"notes": ["With 2% less and more volume (steps of 0.02 in ln V), and the shape and atoms relaxed, in the same magnetic order, the pressure changes by +3.72 and −3.36 GPa, which is a bulk modulus of 177 GPa. Each 1% of volume changes a by 0.34% and c by 0.32%.", "The integral of the spin density's size, which is 0.20 μB per atom, changes by −1.99% when squeezed and by +1.88% when stretched, so d ln m/d ln V is 0.97. The net moment changes by −0.016 and +0.015 μB per formula unit.", "The remaining notes are on the crystal's structure and ground state.", "The magnetic order is undecided, since the lowest states are too close to rank with confidence."]}, "run_times": {"this_property": ["r²SCAN relaxation in a fixed cell, 5 runs (5 atoms, 1,134 k-points, spin-polarised): from 57 s (2 steps) to 1.7 min (4 steps) on 16 vCPUs (AMD EPYC), summing to 6.6 min."]}}